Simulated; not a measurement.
{"formula": "LaCu2Al", "space_group": "P6_3/mmc", "property": "relaxed structure and formation energy", "method": {"name": "r²SCAN", "program": "dft", "known_error": "On alloys and other crystals with few anions or none in our tests, it missed measured formation enthalpies by 0.05 eV per atom and volumes by 1.5% on average. Its competing phases and elements may have used any of our builds. Put on one zero, their energies agreed within 0.13 meV per atom in nine of ten, but about one magnetic run in fifty ended in another state."}, "notes": ["A learned potential took the relaxation's first steps, and DFT finished it. No distortion of lower symmetry was looked for, except any that an order of spins or orbitals brings, so the crystal may be unstable against one.", "The hull is built from a list of measured and predicted phases of these elements, in the same method. Most of those were relaxed by a learned potential and then loosely by DFT, which in a few left the potential's cell as it was.", "In our tests the cohesive energies of 22 transition metals missed by 0.4 eV per atom on average, and a compound carries its elements' errors in proportion.", "The states at the Fermi level are averaged over about 0.1 eV.", "The formation energy is relative to double hcp La, fcc Cu and fcc Al."], "values": {"formation_energy_eV_per_atom": -0.339, "energy_above_hull_meV_per_atom": 8, "cohesive_energy_eV_per_atom": 4.17, "band_gap_eV": 0.0, "states_at_fermi_level_per_eV_per_atom": 0.7, "unenhanced_sommerfeld_coefficient_mJ_per_K2_per_mol_of_atoms": 1.66, "density_g_per_cm3": 6.12, "volume_Å3_per_atom": 19.87, "magnetic_order": "none", "dimensions_of_bonding": 3, "is_polar": false, "nearest_neighbours_Å": {"Cu–Al": 2.5, "La–Cu": 2.98}, "neighbours": {"La": "8 Cu (2 at 2.98 and 6 at 3.22 Å) and 6 Al at 3.53 Å", "Cu": "3 Al at 2.50 Å, 3 Cu at 2.61 Å and 4 La (1 at 2.98 and 3 at 3.22 Å)", "Al": "6 Cu at 2.50 Å and 6 La at 3.53 Å [icosahedron]"}, "lowest_mixture_of_other_formulas": [{"formula": "La2Cu5Al5", "space_group": "Pmmm", "share_of_atoms": 0.5, "formation_energy_eV_per_atom": -0.451, "structure_is_from": "Alexandria"}, {"formula": "LaCu2", "space_group": "P6/mmm", "share_of_atoms": 0.375, "formation_energy_eV_per_atom": -0.195, "structure_is_from": "the Materials Project"}, {"formula": "LaCuAl", "space_group": "Pnma", "share_of_atoms": 0.125, "formation_energy_eV_per_atom": -0.386, "structure_is_by_analogy": true}], "energy_above_that_mixture_meV_per_atom": 8}, "structure": {"cell": {"a": 4.256, "c": 10.134}, "sites": [["La", "2c", "1/3", "2/3", 0.25], ["Cu", "4f", "1/3", "2/3", 0.544], ["Al", "2a", 0, 0, 0]], "relaxed_in": "r²SCAN", "before_relaxation": {"source": "a calculated one from the Alexandria database", "space_group": "P6_3/mmc", "cell": {"a": 4.295, "c": 10.009}, "sites": [["La", "2c", "1/3", "2/3", 0.25], ["Cu", "4f", "1/3", "2/3", 0.5483], ["Al", "2a", 0, 0, 0]]}}, "notes_on_the_results": {"notes": ["Another structure of this formula, one from Alexandria in space group R-3m, lies 2 meV per atom below the crystal, which counts as a tie, and has nearly the same volume.", "No lower state came from starting with parallel or opposed spins."]}, "run_times": {"relaxation_and_ground_state": ["The learned potential PET-MAD, first guess at the structure, which DFT may not use (8 atoms): 10 s on 4 vCPUs (AMD EPYC).", "r²SCAN single point, 7 runs (8 atoms): from 8 s (256 k-points, light settings) to 19 s (256 k-points, spin-polarised, light settings) on 4 vCPUs, summing to 99 s.", "r²SCAN single point, 3 runs (16 atoms, 128 k-points, spin-polarised, light settings): 13 to 18 s each on 16 vCPUs (AMD EPYC), summing to 46 s.", "r²SCAN relaxation (8 atoms, 324 k-points, 6 steps): 18 s on 4 vCPUs (Intel Xeon).", "r²SCAN single point with band energies (8 atoms, 324 k-points, bands at 138 k-points): 17 s on 4 vCPUs (AMD EPYC).", "Together these used 22 vCPU-minutes."]}}